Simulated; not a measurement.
{"material": "Sb(0001) on ZnF₂(100) (rutile structure)", "family": "metal films on oxides and halides", "design": {"metal": "Sb(0001)", "substrate": "ZnF2(100)"}, "interface": "Sb(0001) on ZnF₂(100) (rutile structure)", "metal_structure": "α-arsenic", "model": "A clean film on a clean face, at 0 K. It is strained to a common cell with at least six of its atoms to a layer, and never to a smaller one or a multiple of that, even where the two lattices match, so it usually meets the face at many different sites. The work of adhesion is the work to part them, or twice the metal's surface energy if that is less. The contact angle follows from it by the Young–Dupré equation.", "method": "r²SCAN+rVV10 with PAW at 450 eV, in the DFT code. The learned potential PET-MAD searched for the face's reconstruction and the film's placing, and DFT relaxed the lowest that it found, with the ceramic's lower half held and the film's outer layers rigid. There is no dipole correction. Each material's crystal and surface energy, and an insulator's band edges, were calculated once beforehand, and aren't among this design's timed runs.", "check_against_measurements": {"summary": "The work of adhesion was compared with published wetting, mostly read at second hand (Harding 1970, Ogino 1973, Li 1992, Gladkikh 2015, and others). Nearly all is of liquid drops, whose works were divided by 0.78, the median ratio of the liquids' measured tensions to the calculated surface energies. On 46 pairs, changes were 0.73 J/m² off, against 0.84 for predicting none, but changes of substrate alone were no better than predicting none, and Fe, Co and Ni on silica came out about 1 J/m² too low. So the least change is supported only for a change of metal. A single contact angle, fitted to all pairs, does better, at 0.60. Pairs that reacted in the laboratory were left out, though some are allowed here, such as Ti on MgO. The angle was not scored, and the height and the barrier are unchecked. Three pairs that were found later, on Y₂O₃ and BaTiO₃, were missed by 0.4 to 0.6 J/m², and leave those figures nearly as they are. Only 16 of the listed crystals were compared, so the rest are unchecked, as are films of Sb, Bi and compounds.", "properties": {"work of adhesion": {"bar": "missed, with an error in a change of 0.73 J/m² where at most 0.45 was allowed, and 73% of signs right where 80% were needed", "least_change_taken_as_resolved": "0.8 J/m²"}}, "failed": {"a work of adhesion's change between two substrates": "an error in a change of 0.68 J/m², against a bar of 0.45 and 0.60 for predicting no change"}}, "warnings": ["A barrier below about 1 eV may be no barrier at all, since r²SCAN's Fermi level stops near its own conduction edge, which lies up to 0.8 eV below HSE06's."], "work_of_adhesion_J_per_m2": 0.22, "work_to_part_J_per_m2": 0.22, "work_to_part_before_sides_relax_J_per_m2": 0.24, "work_to_part_by_PET_MAD_J_per_m2": 0.25, "given_back_as_sides_relax_J_per_m2": {"film": 0.01, "ceramic": 0.01}, "contact_angle_degrees": 105, "metal_surface_energy_J_per_m2": 0.3, "ceramic_surface_energy_mean_of_both_faces_J_per_m2": 0.8, "first_layer_above_highest_ceramic_atom_angstrom": 2.64, "first_layer_to_nearest_ceramic_atom": {"Sb–F": {"least_angstrom": 3.0, "mean_angstrom": 3.24, "film_atoms": 7, "film_atoms_near_the_least": 5, "near_means_within_angstrom": 0.35}, "Sb–Zn": {"least_angstrom": 3.64, "mean_angstrom": 4.0, "film_atoms": 7, "film_atoms_near_the_least": 3, "near_means_within_angstrom": 0.35}}, "in_the_top_angstrom_of_a_cell_of_the_bare_face": "1 F and 1 Zn", "area_angstrom2": 116.8, "film_principal_strains": [0.0446, -0.015], "angle_as_laid_between_film_shortest_in_plane_bond_and_face_shortest_repeat_degrees": 8.5, "k_mesh": [4, 2, 1], "electron_barrier_with_HSE06_edges_eV": 0.67, "ceramic_HSE06_gap_on_its_mesh_eV": 6.19, "barrier_range_over_the_middle_atoms_eV": 0.14, "barrier_definition": "The bulk's HSE06 conduction edge, lined up on the electrostatic potential at the slab's middle atoms, less the slab's r²SCAN+rVV10 Fermi level. The range is the span of those atoms' line-ups. That span is between single sites of a thin, relaxed slab, and isn't the mean's error. In 173 test designs the innermost atoms alone moved the mean by at most about 0.25 eV.", "bulk_HSE06_and_r2SCAN_edges_seconds_on_16_CPUs": 20, "crystals": ["ZnF₂ is indexed in P42/mnm, with a = 4.683 Å, c = 3.118 Å, as DFT relaxed it. It started from the Crystallography Open Database's entry 2103615, which PET-MAD relaxed first.", "Sb is indexed in R-3m, with a = 4.328 Å, c = 11.344 Å, as DFT relaxed it. It started from the Crystallography Open Database's entry 9009655, which PET-MAD relaxed first."], "structure_relaxed_by_PET_MAD": {"cell_angstrom": [[-4.683, 6.237, 0.0], [-14.049, -6.237, 0.0], [0.0, 0.0, 31.935]], "elements": ["F", "F", "F", "F", "F", "F", "F", "F", "Zn", "Zn", "Zn", "Zn", "Zn", "Zn", "Zn", "Zn", "F", "F", "F", "F", "F", "F", "F", "F", "F", "F", "F", "F", "F", "F", "F", "F", "Zn", "Zn", "Zn", "Zn", "Zn", "Zn", "Zn", "Zn", "F", "F", "F", "F", "F", "F", "F", "F", "F", "F", "F", "F", "F", "F", "F", "F", "Zn", "Zn", "Zn", "Zn", "Zn", "Zn", "Zn", "Zn", "F", "F", "F", "F", "F", "F", "F", "F", "F", "F", "F", "F", "F", "F", "F", "F", "Zn", "Zn", "Zn", "Zn", "Zn", "Zn", "Zn", "Zn", "F", "F", "F", "F", "F", "F", "F", "F", "Sb", "Sb", "Sb", "Sb", "Sb", "Sb", "Sb", "Sb", "Sb", "Sb", "Sb", "Sb", "Sb", "Sb", "Sb", "Sb", "Sb", "Sb", "Sb", "Sb", "Sb", "Sb", "Sb", "Sb", "Sb", "Sb", "Sb", "Sb", "Sb", "Sb", "Sb", "Sb", "Sb", "Sb", "Sb", "Sb", "Sb", "Sb", "Sb", "Sb", "Sb", "Sb"], "positions_angstrom": [[-12.33, -3.122, 5.5], [-2.964, 3.115, 5.5], [-2.964, -0.004, 5.5], [-7.647, -0.004, 5.5], [-12.33, -0.004, 5.5], [-17.013, -0.004, 5.5], [-7.647, 3.115, 5.5], [-7.647, -3.122, 5.5], [-11.756, -1.563, 6.48], [-16.438, -1.563, 6.48], [-2.39, 1.556, 6.48], [-7.073, 1.556, 6.48], [-11.756, 1.556, 6.48], [-11.756, -4.681, 6.48], [-7.073, 4.674, 6.48], [-7.073, -1.563, 6.48], [-10.671, -3.12, 7.346], [-15.354, -3.12, 7.346], [-1.305, -0.001, 7.346], [-5.988, -0.001, 7.346], [-10.671, -0.001, 7.346], [-15.354, -0.001, 7.346], [-5.988, 3.117, 7.346], [-10.671, 3.117, 7.346], [-13.077, -1.56, 7.964], [-3.711, 4.677, 7.964], [-3.711, 1.558, 7.964], [-8.394, 1.558, 7.964], [-13.077, 1.558, 7.964], [-13.077, -4.678, 7.964], [-3.711, -1.56, 7.964], [-8.394, -1.56, 7.964], [-9.368, -3.119, 8.852], [-14.051, -3.119, 8.852], [-0.002, -0.0, 8.852], [-4.685, -0.0, 8.852], [-9.368, -0.0, 8.852], [-14.051, -0.0, 8.852], [-4.685, 3.118, 8.852], [-9.368, 3.118, 8.852], [-10.289, -1.559, 9.776], [-14.972, -1.559, 9.776], [-14.972, -4.678, 9.776], [-5.606, 1.559, 9.776], [-10.289, 1.559, 9.776], [-14.972, 1.559, 9.776], [-5.606, 4.678, 9.776], [-5.606, -1.559, 9.776], [-12.666, -3.12, 10.372], [-3.313, 3.124, 10.356], [-3.316, -0.007, 10.36], [-7.975, 0.007, 10.35], [-12.657, -0.005, 10.357], [-17.357, 0.012, 10.372], [-7.985, 3.119, 10.36], [-7.975, -3.124, 10.348], [-11.687, -1.555, 11.206], [-16.39, -1.55, 11.19], [-2.347, 1.56, 11.184], [-6.998, 1.562, 11.196], [-11.687, 1.555, 11.194], [-11.691, -4.669, 11.21], [-7.019, 4.67, 11.197], [-7.002, -1.558, 11.182], [-10.721, -3.112, 12.15], [-15.413, -3.108, 12.083], [-1.357, -0.006, 12.078], [-6.039, 0.002, 12.144], [-10.715, 0.0, 12.154], [-15.413, 0.005, 12.136], [-6.036, 3.12, 12.145], [-10.72, 3.112, 12.135], [-12.99, -1.554, 12.765], [-3.617, 4.68, 12.78], [-3.634, 1.56, 12.753], [-8.293, 1.577, 12.75], [-12.982, 1.549, 12.748], [-12.968, -4.675, 12.808], [-3.608, -1.557, 12.791], [-8.294, -1.562, 12.714], [-9.329, -3.12, 13.555], [-14.087, -3.124, 13.536], [-0.041, -0.008, 13.538], [-4.686, 0.002, 13.589], [-9.314, 0.019, 13.556], [-14.062, -0.004, 13.573], [-4.682, 3.119, 13.593], [-9.378, 3.129, 13.579], [-9.824, -1.544, 14.634], [-14.654, -1.584, 14.613], [-14.825, -4.69, 14.481], [-5.226, 1.559, 14.678], [-9.876, 1.559, 14.663], [-14.594, 1.571, 14.636], [-5.304, 4.691, 14.624], [-5.311, -1.56, 14.626], [-18.703, 1.689, 17.364], [-14.705, -0.1, 17.359], [-15.454, 4.335, 17.339], [-22.082, -0.968, 17.223], [-22.711, 3.46, 17.252], [-25.477, -3.662, 17.252], [-26.125, 0.767, 17.194], [-17.201, -0.419, 18.797], [-17.897, 4.067, 18.866], [-13.871, 2.305, 18.807], [-20.55, -3.075, 18.653], [-21.22, 1.378, 18.755], [-28.59, 0.521, 18.718], [-24.571, -1.27, 18.687], [-20.434, 3.814, 21.143], [-16.421, 2.032, 21.143], [-12.407, 0.25, 21.143], [-23.779, 1.141, 21.143], [-19.766, -0.641, 21.143], [-27.124, -1.532, 21.143], [-23.11, -3.314, 21.143], [-18.874, 1.735, 22.654], [-14.86, -0.047, 22.654], [-15.529, 4.408, 22.654], [-22.218, -0.938, 22.654], [-22.888, 3.517, 22.654], [-25.563, -3.611, 22.654], [-26.232, 0.844, 22.654], [-17.313, -0.344, 24.925], [-17.982, 4.11, 24.925], [-13.968, 2.329, 24.925], [-20.658, -3.017, 24.925], [-21.326, 1.438, 24.925], [-28.685, 0.547, 24.925], [-24.672, -1.235, 24.925], [-20.434, 3.814, 26.435], [-16.421, 2.032, 26.435], [-12.407, 0.25, 26.435], [-23.779, 1.141, 26.435], [-19.766, -0.641, 26.435], [-27.124, -1.532, 26.435], [-23.11, -3.314, 26.435]]}, "structure_relaxed_by_DFT": {"cell_angstrom": [[-4.683, 6.237, 0.0], [-14.049, -6.237, 0.0], [0.0, 0.0, 31.935]], "elements": ["F", "F", "F", "F", "F", "F", "F", "F", "Zn", "Zn", "Zn", "Zn", "Zn", "Zn", "Zn", "Zn", "F", "F", "F", "F", "F", "F", "F", "F", "F", "F", "F", "F", "F", "F", "F", "F", "Zn", "Zn", "Zn", "Zn", "Zn", "Zn", "Zn", "Zn", "F", "F", "F", "F", "F", "F", "F", "F", "F", "F", "F", "F", "F", "F", "F", "F", "Zn", "Zn", "Zn", "Zn", "Zn", "Zn", "Zn", "Zn", "F", "F", "F", "F", "F", "F", "F", "F", "F", "F", "F", "F", "F", "F", "F", "F", "Zn", "Zn", "Zn", "Zn", "Zn", "Zn", "Zn", "Zn", "F", "F", "F", "F", "F", "F", "F", "F", "Sb", "Sb", "Sb", "Sb", "Sb", "Sb", "Sb", "Sb", "Sb", "Sb", "Sb", "Sb", "Sb", "Sb", "Sb", "Sb", "Sb", "Sb", "Sb", "Sb", "Sb", "Sb", "Sb", "Sb", "Sb", "Sb", "Sb", "Sb", "Sb", "Sb", "Sb", "Sb", "Sb", "Sb", "Sb", "Sb", "Sb", "Sb", "Sb", "Sb", "Sb", "Sb"], "positions_angstrom": [[-12.33, -3.122, 5.5], [-2.964, 3.115, 5.5], [-2.964, -0.004, 5.5], [-7.647, -0.004, 5.5], [-12.33, -0.004, 5.5], [-17.013, -0.004, 5.5], [-7.647, 3.115, 5.5], [-7.647, -3.122, 5.5], [-11.756, -1.563, 6.48], [-16.438, -1.563, 6.48], [-2.39, 1.556, 6.48], [-7.073, 1.556, 6.48], [-11.756, 1.556, 6.48], [-11.756, -4.681, 6.48], [-7.073, 4.674, 6.48], [-7.073, -1.563, 6.48], [-10.671, -3.12, 7.346], [-15.354, -3.12, 7.346], [-1.305, -0.001, 7.346], [-5.988, -0.001, 7.346], [-10.671, -0.001, 7.346], [-15.354, -0.001, 7.346], [-5.988, 3.117, 7.346], [-10.671, 3.117, 7.346], [-13.077, -1.56, 7.964], [-3.711, 4.677, 7.964], [-3.711, 1.558, 7.964], [-8.394, 1.558, 7.964], [-13.077, 1.558, 7.964], [-13.077, -4.678, 7.964], [-3.711, -1.56, 7.964], [-8.394, -1.56, 7.964], [-9.368, -3.119, 8.852], [-14.051, -3.119, 8.852], [-0.002, -0.0, 8.852], [-4.685, -0.0, 8.852], [-9.368, -0.0, 8.852], [-14.051, -0.0, 8.852], [-4.685, 3.118, 8.852], [-9.368, 3.118, 8.852], [-10.289, -1.559, 9.776], [-14.972, -1.559, 9.776], [-14.972, -4.678, 9.776], [-5.606, 1.559, 9.776], [-10.289, 1.559, 9.776], [-14.972, 1.559, 9.776], [-5.606, 4.678, 9.776], [-5.606, -1.559, 9.776], [-12.653, -3.122, 10.325], [-3.294, 3.123, 10.306], [-3.298, -0.012, 10.31], [-7.954, 0.006, 10.304], [-12.644, -0.006, 10.308], [-17.339, 0.008, 10.324], [-7.961, 3.115, 10.311], [-7.961, -3.124, 10.305], [-11.701, -1.556, 11.227], [-16.401, -1.554, 11.216], [-2.359, 1.557, 11.209], [-6.994, 1.559, 11.219], [-11.701, 1.552, 11.212], [-11.703, -4.675, 11.229], [-7.024, 4.661, 11.22], [-7.0, -1.558, 11.202], [-10.708, -3.117, 12.081], [-15.395, -3.11, 12.025], [-1.344, -0.011, 12.015], [-6.013, 0.001, 12.093], [-10.697, 0.0, 12.086], [-15.4, 0.001, 12.089], [-6.015, 3.116, 12.108], [-10.701, 3.104, 12.07], [-12.994, -1.554, 12.755], [-3.623, 4.677, 12.774], [-3.643, 1.56, 12.739], [-8.29, 1.573, 12.726], [-12.979, 1.539, 12.746], [-12.971, -4.682, 12.798], [-3.614, -1.564, 12.774], [-8.277, -1.568, 12.708], [-9.363, -3.124, 13.553], [-14.121, -3.136, 13.546], [-0.086, -0.009, 13.544], [-4.708, -0.008, 13.614], [-9.338, 0.014, 13.554], [-14.108, -0.011, 13.607], [-4.712, 3.118, 13.641], [-9.41, 3.122, 13.581], [-9.948, -1.545, 14.51], [-14.748, -1.599, 14.527], [-14.956, -4.692, 14.355], [-5.298, 1.543, 14.615], [-9.955, 1.552, 14.569], [-14.706, 1.582, 14.539], [-5.435, 4.703, 14.522], [-5.434, -1.573, 14.515], [-18.669, 1.707, 17.325], [-14.686, -0.094, 17.371], [-15.462, 4.324, 17.365], [-22.082, -0.979, 17.14], [-22.687, 3.449, 17.19], [-25.508, -3.666, 17.249], [-26.153, 0.754, 17.15], [-17.2, -0.431, 18.776], [-17.896, 4.062, 18.897], [-13.871, 2.298, 18.852], [-20.544, -3.087, 18.597], [-21.208, 1.358, 18.696], [-28.596, 0.521, 18.731], [-24.565, -1.269, 18.658], [-20.44, 3.816, 21.072], [-16.427, 2.034, 21.072], [-12.413, 0.252, 21.072], [-23.785, 1.144, 21.072], [-19.772, -0.638, 21.072], [-27.13, -1.529, 21.072], [-23.116, -3.311, 21.072], [-18.88, 1.737, 22.582], [-14.866, -0.044, 22.582], [-15.535, 4.41, 22.582], [-22.224, -0.936, 22.582], [-22.894, 3.519, 22.582], [-25.569, -3.608, 22.582], [-26.238, 0.846, 22.582], [-17.319, -0.342, 24.853], [-17.988, 4.113, 24.853], [-13.974, 2.331, 24.853], [-20.664, -3.014, 24.853], [-21.332, 1.44, 24.853], [-28.691, 0.55, 24.853], [-24.678, -1.232, 24.853], [-20.44, 3.816, 26.364], [-16.427, 2.034, 26.364], [-12.413, 0.252, 26.364], [-23.785, 1.144, 26.364], [-19.772, -0.638, 26.364], [-27.13, -1.529, 26.364], [-23.116, -3.311, 26.364]]}, "run_times": ["search of a film's placings with PET-MAD (138 atoms): 69 s on 16 vCPUs (AMD EPYC).", "r²SCAN+rVV10 relaxation of a slab, 5 runs (42 to 138 atoms): 45 to 339 s each on 16 vCPUs (AMD EPYC, Intel Xeon).", "r²SCAN+rVV10 levels of a slab (138 atoms): 91 s on 16 vCPUs (AMD EPYC)."]}